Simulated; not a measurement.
{"formula": "Li2AgUSe4", "space_group": "P2/m", "property": "magnetic ground state among collinear orders", "method": {"name": "r²SCAN", "program": "dft", "known_error": "On compounds of Ce, Yb and the actinides in our tests, it told rightly whether a magnet has a net moment or is an antiferromagnet in 29 of 41, and gave moments to 30 of 43 that have no magnetic order. Its competing phases and elements may have used any of our builds. Put on one zero, their energies agreed within 0.13 meV per atom in nine of ten, but about one magnetic run in fifty ended in another state."}, "notes": ["The moments are spins alone, and a site's is that within a sphere whose radius is about 0.4 of its atom's shortest bond.", "A label such as Se1 counts that element's sites, in the structure's order.", "The values with spin–orbit coupling rest on a further run, with no atom moved and the spins started along c. All the others leave it out. A small change in an actinide's spin doesn't show that the coupling matters little.", "A partly filled 5f shell has several states in r²SCAN, and a calculation can end in one that is up to 0.1 eV per atom above the lowest, with another gap and another ranking of the magnetic orders.", "The moments on uranium are the spins alone, without the orbital moment, which opposes the spin and is usually as large or larger. The real moments on uranium, and their order, may be quite different, or they may vanish.", "r²SCAN puts the filled 5f levels of uranium too high and the empty ones too low, which can close a gap.", "r²SCAN can give a metal moments that are too large, or that the real one lacks, and can choose the wrong order."], "caution": "Some of these results are doubtful; see the notes after them.", "structure": {"cell": {"a": 6.576, "b": 4.106, "c": 6.86, "beta": 107.55}, "sites": [["Li", "1a", 0, 0, 0], ["Li", "1e", 0.5, 0.5, 0], ["Ag", "1f", 0, 0.5, 0.5], ["U", "1g", 0.5, 0, 0.5], ["Se", "2m", 0.2586, 0, 0.7581], ["Se", "2n", 0.2531, 0.5, 0.2519]], "relaxed_in": "r²SCAN", "starting_structure": "a calculated one from the Alexandria database"}, "values": {"magnetic_order": "antiferromagnetic", "kind_of_order_is_decided_in_this_method": false, "net_moment_μB_per_formula_unit": 0.0, "site_moments_μB": {"Ag": [0.05, -0.05], "U": [1.66, -1.66], "Se1": [0.1, -0.1], "Se2": [0.08, -0.08]}, "with_spin_orbit": {"sizes_of_spin_moments_μB": {"U": 1.46}}, "without_it_on_the_same_k_points": {"sizes_of_spin_moments_μB": {"U": 1.65}}, "list_of_orders": [{"order": "the ground state's order (spins opposed in none of the U–U pairs at 4.11 Å, none at 6.58 Å and all at 6.86 Å)", "energy_meV_per_magnetic_atom": -3.6}, {"order": "spins opposed in none of the U–U pairs at 4.11 Å, all at 6.58 Å and all at 6.86 Å", "energy_meV_per_magnetic_atom": -3.1}, {"order": "spins opposed in none of the U–U pairs at 4.11 Å, half at 6.58 Å and all at 6.86 Å", "energy_meV_per_magnetic_atom": -2.3}, {"order": "spins opposed in none of the U–U pairs at 4.11 Å, none at 6.58 Å and half at 6.86 Å", "energy_meV_per_magnetic_atom": -1.5}, {"order": "parallel spins", "energy_meV_per_magnetic_atom": 0}, {"order": "spins opposed in all of the U–U pairs at 4.11 Å, none at 6.58 Å and none at 6.86 Å", "energy_meV_per_magnetic_atom": 40}]}, "ground_state": {"method": "r²SCAN", "program": "dft", "energy_above_hull_meV_per_atom": 35}, "notes_on_the_results": {"notes": ["By their coarse meshes of k-points, the list's energies can be several meV off.", "The magnetic order is undecided, since the lowest states are too close to rank with confidence. One of them has a net moment of 1.3 μB per formula unit, and the values are for another. Spins are parallel out to 6.58 Å, and opposed in all of the U–U pairs at 6.86 Å and in none at 7.75 Å. The spins form alternating (001) layers, 6.5 Å apart.", "This is the lowest state found from 13 collinear starts. The list's distances and energies, per U, are from rougher runs with fewer k-points, on the structure relaxed from parallel spins. With the full k-points, and relaxed only where that promised a gain, this state lies 3.6 meV per U below parallel spins. Relaxing this order promised next to no gain, so its structure is the one to which the parallel start relaxed. The list leaves out further states, from −1.3 up."]}}